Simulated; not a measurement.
{"formula": "Nb2Rh5Si", "space_group": "Pbam", "property": "orbital make-up of the electronic states", "method": {"name": "r²SCAN, with Löwdin's projections of the states", "program": "our DFT code", "known_error": "In our tests on 61 crystals, our DFT code and VASP agreed within 0.05 eV on a centre and 1 point on a share nine times in ten, but another choice of orbitals often changes a share by 10 to 60% of itself, and typically moves a centre by 0.1 eV, or by 0.3 for an early metal's d and 0.7 for a metal's p."}, "notes": ["Our DFT code projects the states on free atoms' orbitals, made orthogonal by Löwdin's method, and our own script averages over energy, so counts and shares are approximate.", "A shell's centre is the mean energy of the middle 80% of its filled states, over all its element's atoms, and its marks are the means around their 10% and 90% points. Its count includes its share of the bonds, so a formally empty shell has one too.", "Energies are from the Fermi level, and states are counted down to −12 eV, or −17 for Nb 4d and Si 3p. A shell may have gaps between its marks, so its centre is a mean and needn't be a level. Weight in a distant band can pull a mark far out, and the centre too.", "Densities of states are of both spins, and are converged to about 5%, except beside narrow peaks and in dips. Those at the Fermi level are averaged over about 0.1 eV, so beside a steep edge they take in its tail.", "The rest of the states lies in shells that aren't named, such as most elements' outer s, or in no orbital, as between the atoms. Most metals' empty p shells aren't projected on, so their neighbours' counts and shares take in part of that weight."], "values": {"filled_shells": {"Nb 4d": {"electrons_per_atom": 4.0, "centre_eV": -4.02, "lower_mark_eV": -6.2, "upper_mark_eV": -1.2}, "Rh 4d": {"electrons_per_atom": 8.3, "centre_eV": -3.67, "lower_mark_eV": -5.8, "upper_mark_eV": -1.6}, "Si 3p": {"electrons_per_atom": 2.8, "centre_eV": -5.07, "lower_mark_eV": -6.8, "upper_mark_eV": -2.0}}, "states_at_the_fermi_level_per_eV_per_atom": 0.77, "mean_states_per_eV_per_atom_in_ranges_from_the_fermi_level": {"−1.5 to 0 eV": 0.4, "−0.3 to 0 eV": 0.37, "0 to 0.3 eV": 1.05, "0 to 1.5 eV": 1.16}, "shares_at_the_fermi_level_percent": {"Nb 4d": 48, "Rh 4d": 40, "Si 3p": 3, "the rest": 9}, "states_at_the_fermi_level_per_eV_per_atom_of_its_element": {"Nb 4d": 1.48, "Rh 4d": 0.5, "Si 3p": 0.18}}, "structure": {"cell": {"a": 5.45, "b": 10.625, "c": 3.974}, "sites": [["Nb", "4g", 0.1762, 0.142, 0], ["Rh", "2b", 0, 0, 0.5], ["Rh", "4g", 0.1814, 0.3973, 0], ["Rh", "4h", 0.0695, 0.7399, 0.5], ["Si", "2d", 0, 0.5, 0.5]], "relaxed_in": "r²SCAN", "starting_structure": "a calculated one from the Alexandria database"}, "ground_state": {"method": "r²SCAN", "program": "our DFT code", "energy_above_hull_meV_per_atom": 45, "magnetic_order": "none"}, "notes_on_the_results": {"notes": ["Within 1.5 eV of the Fermi level the density of states, per eV and atom and averaged over about 0.1 eV, is highest (1.30) at +0.40 eV. Within 1.5 eV of the Fermi level it is lowest (0.11) at −0.35 eV."]}, "run_times": {"this_property": ["Our DFT code, r²SCAN single point with density of states (16 atoms, 252 k-points, 1,428-point k-mesh for the density of states): 1.8 min on 16 vCPUs (Intel Xeon)."]}}